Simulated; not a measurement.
{"material": "amorphous SiO₂/largely crystalline HfO₂ with an oxide layer of 75% Ac and 25% Lu", "family": "dipole layers between amorphous silica and largely crystalline hafnia", "design": {"dopant": "Ac", "codopant": "Lu", "share": 25}, "added_cations_1e14_per_cm2": {"Ac": 5.44, "Lu": 1.81}, "method": "Learned potentials made this structure. NEP89 quenched the two films, and PET-MAD relaxed them, and then, with every mass set to 25 u, melted the middle of the stack at 5000 K, held it at 3200 K for 4.5 ps, cooled it to 1400 K in 9 ps and then to 100 K, and relaxed it. r²SCAN at 500 eV (PAW, Γ point, dipole correction) then relaxed it for up to 12 steps, towards 0.12 eV/Å. Atoms tagged 0 stayed where the potentials put them, and those tagged 2 moved as one body. The undoped stacks' and crystalline oxides' values were calculated beforehand in the DFT code, with the same PAW files. A threshold shift is the vacuum step of a blank, which is the same stack with a layer of HfO₂, less this stack's.", "check_against_measurements": "This method missed its check: for six elements, differences between mean shifts were 0.32 V off, where 0.25 was allowed and predicting no change gives 0.44. That supports a large change's direction, and not its size. The other quantities are unchecked. No measured shift was compared for Ac. No measured shift was compared for Lu.", "limits": "There is no silicon channel, gate metal or fixed charge, and the layer was put at the interface by hand. The potentials have no explicit long-range electrostatics. PET-MAD's energies favour large dipoles more than r²SCAN's do, so it probably exaggerates differences between layers. The slab's free faces can set its gap. The melt's height is fixed by an assumed volume for each oxide, which the added thickness mostly repeats.", "note": "This is one small glass. Its step scatters from glass to glass by 0.6 to 1.2 V, depending on the layer, so only the mean of many is a prediction. A state's shares are as the DFT code divides it among the atoms, and another division would give other shares.", "zero_of_the_shifts": "The blank only adds HfO₂ to HfO₂, which should shift nothing, yet its vacuum step lies 0.26 ± 0.05 V from that of the stack with no layer, for an unknown cause. So the zero of these shifts is unsure by about that much, and those from the blank were mostly more negative than the measured ones.", "threshold_shift_of_all_cells_V": {"mean": -0.499, "standard_error": 0.071, "cells": 128, "mean_from_the_stack_with_no_layer": -0.234}, "r2SCAN": {"vacuum_step_hafnia_less_silica_eV": -1.807, "slab_gap_eV": 3.421, "highest_filled_state_shares": {"O": 0.93, "Si": 0.0, "Hf": 0.03, "Lu": 0.0, "Ac": 0.03}, "lowest_empty_state_shares": {"O": 0.41, "Si": 0.0, "Hf": 0.59, "Lu": 0.0, "Ac": 0.0}, "threshold_shift_V": 0.512, "largest_force_left_eV_per_angstrom": 0.105, "dopants": {"Ac": {"effective_coordination_number": 5.8, "oxygen_bond_angstrom": 2.575, "share_of_its_oxygens_on_Si": 0.37, "share_of_its_oxygens_on_Hf": 0.7}, "Lu": {"effective_coordination_number": 4.99, "oxygen_bond_angstrom": 2.214, "share_of_its_oxygens_on_Si": 0.55, "share_of_its_oxygens_on_Hf": 0.55}}, "Si_O_Si_bridges": 40, "oxygens_on_one_Si": 16, "O_O_bonds": 0}, "structure_from_the_learned_potentials": {"cell_angstrom": [10.5, 10.5, 30.0], "elements": "O O Si O O O O Si O O O Si O O O Si O Si Si O O O O O O O Si O Si Si O O O Si O O Si O Si O Si O O O O Si O O Si O Si O O O O Si O O Si O O Si Si O O Si Si O Si Si O O O O Hf O O O O O O O O O Hf Hf O Hf Hf O O Hf O Hf O O O Hf O Hf Hf O O O O O O Hf Hf O O O Hf Hf O O Hf O Hf O O Hf O O O Hf O O O O Hf Hf O Hf O O O Hf O O O O Hf Hf O O O Lu O O Ac O O O Ac Ac O O Ac O Ac Ac O Lu", "tags": "10001001100001100100101100100110101011111001100111110011100001001111001122121112221222121112211211212121222122111212121122221221111222112111212111111111111111111111", "positions_angstrom": [[2.505, 7.395, 11.023], [10.329, 9.98, 5.593], [3.38, 1.358, 6.296], [6.757, 5.049, 8.49], [8.076, 7.368, 10.422], [6.169, 8.656, 5.793], [4.841, 9.188, 7.975], [2.182, 8.964, 10.862], [2.682, 4.921, 11.441], [3.032, 5.545, 5.368], [8.821, 7.913, 5.669], [7.364, 7.682, 6.336], [7.902, 3.769, 6.521], [6.303, 9.215, 9.995], [3.321, 3.653, 13.714], [0.332, 0.782, 6.412], [10.494, 8.426, 7.701], [4.025, 2.177, 9.298], [10.331, 9.633, 8.791], [9.469, 2.91, 8.517], [0.62, 3.229, 11.495], [4.723, 3.605, 9.117], [4.784, 6.004, 10.257], [5.073, 0.996, 9.745], [10.488, 4.592, 6.813], [1.016, 7.548, 5.402], [1.815, 3.811, 10.625], [3.54, 8.05, 6.03], [9.413, 3.357, 6.957], [3.623, 6.25, 11.391], [1.652, 4.52, 18.802], [0.295, 0.471, 8.015], [2.78, 2.491, 10.297], [10.304, 8.426, 6.071], [0.957, 9.247, 9.872], [1.853, 0.997, 5.976], [10.334, 9.78, 12.36], [4.096, 6.586, 12.894], [4.896, 3.742, 14.095], [8.392, 5.754, 12.408], [1.275, 3.824, 17.379], [9.912, 2.078, 6.089], [6.963, 6.157, 6.033], [7.736, 4.046, 18.379], [1.157, 4.598, 9.348], [3.625, 4.202, 6.134], [1.872, 6.428, 7.534], [0.395, 7.531, 15.299], [7.636, 8.51, 9.381], [1.555, 9.653, 12.251], [5.707, 4.77, 9.674], [4.956, 2.91, 17.904], [3.558, 1.579, 7.903], [3.666, 2.724, 5.445], [6.172, 4.533, 13.328], [4.928, 9.878, 9.464], [3.59, 9.597, 10.369], [4.324, 0.111, 5.829], [2.386, 6.914, 6.05], [5.187, 4.408, 6.502], [7.48, 7.823, 7.936], [8.392, 7.38, 12.023], [4.714, 9.126, 6.374], [2.556, 3.998, 7.358], [9.832, 8.202, 12.159], [3.708, 1.957, 17.723], [7.418, 4.426, 12.269], [4.902, 4.588, 15.483], [6.7, 4.818, 6.879], [1.29, 4.928, 7.769], [8.267, 3.053, 12.348], [8.792, 9.664, 9.274], [6.465, 5.716, 24.568], [1.215, 8.47, 22.807], [6.088, 4.405, 17.093], [1.206, 5.742, 22.616], [1.469, 5.144, 16.437], [8.915, 0.614, 16.361], [0.502, 0.646, 19.678], [4.718, 8.472, 22.795], [4.717, 0.496, 22.61], [6.465, 0.466, 24.563], [9.782, 0.445, 11.4], [2.962, 5.717, 24.562], [9.967, 9.59, 23.105], [8.213, 1.753, 24.2], [7.409, 0.657, 18.506], [8.214, 7.002, 24.197], [1.97, 1.223, 20.673], [10.27, 3.27, 17.353], [5.346, 8.918, 17.377], [4.715, 1.754, 24.194], [4.713, 3.22, 22.805], [4.723, 5.52, 20.419], [10.178, 4.416, 21.002], [9.964, 8.154, 24.632], [6.558, 10.06, 15.243], [8.362, 0.265, 20.278], [6.462, 8.157, 24.619], [7.269, 9.674, 17.038], [4.714, 7.006, 24.189], [2.374, 2.686, 17.065], [6.462, 2.907, 24.629], [6.386, 4.348, 20.974], [1.21, 3.217, 22.804], [9.962, 5.712, 24.568], [8.22, 8.466, 22.807], [0.924, 9.013, 19.352], [9.96, 4.336, 23.097], [9.961, 2.905, 24.625], [5.962, 7.163, 20.543], [2.642, 8.698, 18.217], [7.881, 7.694, 20.589], [2.961, 4.338, 23.097], [9.667, 9.238, 20.859], [2.968, 8.156, 24.618], [3.482, 9.304, 16.298], [9.968, 0.464, 24.576], [8.545, 2.23, 17.608], [2.584, 9.84, 20.855], [2.962, 2.906, 24.624], [2.968, 9.589, 23.093], [8.22, 0.491, 22.619], [4.716, 5.742, 22.612], [8.57, 6.101, 19.724], [1.213, 1.753, 24.196], [2.969, 0.465, 24.561], [3.134, 6.788, 20.132], [7.899, 8.597, 18.861], [6.77, 9.72, 20.977], [8.255, 4.163, 20.298], [6.464, 4.338, 23.099], [8.211, 3.213, 22.805], [1.211, 7.004, 24.196], [8.736, 2.206, 19.956], [1.726, 10.188, 15.657], [8.212, 5.741, 22.616], [1.358, 5.522, 20.517], [0.649, 7.017, 19.353], [3.019, 4.348, 21.018], [1.21, 0.495, 22.616], [7.358, 2.884, 16.16], [6.471, 9.589, 23.094], [10.361, 9.394, 15.71], [3.305, 1.366, 19.218], [7.079, 6.036, 16.426], [3.988, 0.764, 16.675], [2.839, 6.44, 17.851], [9.93, 10.235, 13.867], [3.395, 7.227, 15.932], [5.888, 7.466, 14.635], [6.691, 4.28, 10.833], [7.298, 8.1, 12.916], [4.052, 9.471, 14.404], [4.686, 9.133, 19.706], [9.216, 6.534, 17.304], [5.317, 2.154, 14.052], [10.419, 9.112, 17.751], [7.637, 1.297, 14.243], [4.764, 5.546, 18.384], [3.101, 1.058, 13.971], [2.023, 6.09, 14.265], [8.455, 8.399, 16.081], [9.478, 2.385, 10.592]]}, "structure_after_r2SCAN": {"cell_angstrom": [10.5, 10.5, 30.0], "elements": "O O Si O O O O Si O O O Si O O O Si O Si Si O O O O O O O Si O Si Si O O O Si O O Si O Si O Si O O O O Si O O Si O Si O O O O Si O O Si O O Si Si O O Si Si O Si Si O O O O Hf O O O O O O O O O Hf Hf O Hf Hf O O Hf O Hf O O O Hf O Hf Hf O O O O O O Hf Hf O O O Hf Hf O O Hf O Hf O O Hf O O O Hf O O O O Hf Hf O Hf O O O Hf O O O O Hf Hf O O O Lu O O Ac O O O Ac Ac O O Ac O Ac Ac O Lu", "tags": "10001001100001100100101100100110101011111001100111110011100001001111001122121112221222121112211211212121222122111212121122221221111222112111212111111111111111111111", "positions_angstrom": [[2.548, 7.323, 10.92], [10.329, 9.98, 5.593], [3.38, 1.358, 6.296], [6.757, 5.049, 8.49], [8.091, 7.315, 10.385], [6.169, 8.656, 5.793], [4.841, 9.188, 7.975], [2.23, 8.89, 10.802], [2.707, 4.844, 11.448], [3.032, 5.545, 5.368], [8.821, 7.913, 5.669], [7.364, 7.682, 6.336], [7.902, 3.769, 6.521], [6.334, 9.224, 9.994], [3.572, 3.244, 13.67], [0.332, 0.782, 6.412], [10.494, 8.426, 7.701], [4.032, 2.175, 9.293], [10.331, 9.633, 8.791], [9.469, 2.91, 8.517], [0.6, 3.193, 11.442], [4.723, 3.605, 9.117], [4.774, 6.005, 10.156], [5.084, 0.994, 9.738], [10.488, 4.592, 6.813], [1.016, 7.548, 5.402], [1.808, 3.779, 10.594], [3.54, 8.05, 6.03], [9.413, 3.357, 6.957], [3.652, 6.188, 11.331], [2.148, 3.735, 18.83], [0.295, 0.471, 8.015], [2.744, 2.466, 10.228], [10.304, 8.426, 6.071], [0.988, 9.264, 9.85], [1.853, 0.997, 5.976], [10.476, 9.555, 12.403], [4.224, 6.42, 12.807], [5.134, 3.258, 14.095], [8.306, 5.698, 12.422], [1.656, 3.18, 17.381], [9.912, 2.078, 6.089], [6.963, 6.157, 6.033], [8.116, 3.411, 18.399], [1.17, 4.623, 9.347], [3.625, 4.202, 6.134], [1.872, 6.428, 7.534], [0.641, 6.93, 15.247], [7.652, 8.492, 9.388], [1.668, 9.523, 12.223], [5.709, 4.761, 9.667], [5.324, 2.269, 17.951], [3.558, 1.579, 7.903], [3.666, 2.724, 5.445], [6.278, 4.276, 13.394], [4.954, 9.874, 9.459], [3.628, 9.557, 10.347], [4.324, 0.111, 5.829], [2.386, 6.914, 6.05], [5.187, 4.408, 6.502], [7.48, 7.823, 7.936], [8.464, 7.312, 11.974], [4.714, 9.126, 6.374], [2.556, 3.998, 7.358], [9.961, 8.019, 12.043], [4.051, 1.364, 17.708], [7.446, 4.289, 12.248], [5.127, 3.888, 15.586], [6.7, 4.818, 6.879], [1.29, 4.928, 7.769], [8.327, 2.942, 12.245], [8.805, 9.671, 9.305], [6.947, 4.982, 24.589], [1.697, 7.736, 22.828], [6.474, 3.776, 17.056], [1.689, 5.008, 22.637], [1.76, 4.564, 16.523], [9.307, -0.029, 16.442], [0.805, -0.141, 19.73], [5.201, 7.738, 22.817], [5.2, -0.237, 22.632], [6.948, -0.268, 24.584], [9.784, 0.304, 11.642], [3.445, 4.983, 24.583], [10.45, 8.856, 23.126], [8.695, 1.019, 24.222], [7.75, 0.047, 18.548], [8.696, 6.268, 24.219], [2.307, 0.488, 20.667], [10.661, 2.599, 17.372], [5.724, 8.298, 17.379], [5.197, 1.021, 24.215], [5.196, 2.486, 22.826], [5.211, 4.805, 20.421], [10.653, 3.696, 21.023], [10.447, 7.421, 24.654], [6.889, 9.619, 15.31], [8.835, -0.467, 20.206], [6.945, 7.423, 24.641], [7.611, 9.116, 17.032], [5.197, 6.273, 24.21], [2.769, 2.092, 16.906], [6.945, 2.173, 24.65], [6.866, 3.623, 21.007], [1.693, 2.484, 22.826], [10.444, 4.979, 24.589], [8.703, 7.733, 22.828], [1.332, 8.242, 19.35], [10.442, 3.603, 23.119], [10.444, 2.171, 24.646], [6.46, 6.435, 20.584], [3.064, 7.991, 18.279], [8.376, 7.017, 20.599], [3.444, 3.604, 23.119], [10.13, 8.438, 20.899], [3.45, 7.422, 24.64], [3.816, 8.657, 16.377], [10.45, -0.27, 24.598], [8.896, 1.589, 17.617], [3.038, 9.155, 20.856], [3.444, 2.172, 24.646], [3.45, 8.855, 23.115], [8.702, -0.243, 22.641], [5.198, 5.008, 22.633], [9.063, 5.434, 19.73], [1.695, 1.019, 24.218], [3.451, -0.269, 24.583], [3.615, 6.064, 20.2], [8.333, 8.046, 18.937], [7.25, 9.027, 21.033], [8.717, 3.485, 20.285], [6.947, 3.604, 23.12], [8.693, 2.479, 22.826], [1.694, 6.27, 24.218], [9.167, 1.52, 19.945], [2.042, 9.518, 15.77], [8.694, 5.007, 22.637], [1.855, 4.771, 20.524], [1.168, 6.243, 19.327], [3.509, 3.623, 21.054], [1.692, -0.239, 22.637], [7.734, 2.263, 16.152], [6.954, 8.856, 23.115], [10.662, 8.792, 15.735], [3.525, 0.804, 19.172], [7.426, 5.375, 16.356], [4.324, 0.145, 16.691], [3.266, 5.755, 17.873], [10.222, 9.806, 13.977], [3.78, 6.605, 15.977], [6.223, 7.056, 14.581], [6.634, 4.252, 10.858], [7.472, 8.153, 12.879], [4.388, 8.913, 14.507], [5.172, 8.394, 19.753], [9.604, 5.887, 17.215], [5.622, 1.71, 13.94], [10.813, 8.336, 17.764], [7.952, 0.758, 14.135], [5.217, 4.904, 18.409], [3.389, 0.532, 14.212], [2.382, 5.49, 14.274], [8.744, 7.806, 16.077], [9.515, 2.219, 10.579]]}, "run_times": ["melt and quench of 2 cells with the learned potential PET-MAD, 64 runs (164 atoms): 3,224 to 7,169 s each on 4 vCPUs (AMD EPYC, Intel Xeon).", "r²SCAN relaxation, 128 runs (164 atoms): 343 to 2,541 s each on 16 vCPUs (AMD EPYC, Intel Xeon).", "HSE06 single point, 4 runs (164 atoms): 760 to 2,092 s each on 16 vCPUs (AMD EPYC, Intel Xeon)."]}